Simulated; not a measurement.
{"formula": "Li3Mg2F7", "space_group": "Cmc2_1", "property": "spin–orbit splittings at the band edges", "method": {"name": "r²SCAN with spin–orbit coupling", "program": "dft", "known_error": "In our tests on 11 semiconductors with no atom heavier than tellurium, r²SCAN's split-off energies were typically 5% under the measured ones (in Carrier and Wei, arXiv:cond-mat/0403409), while its gaps are usually too narrow, and its spin splittings have had only one test against measurement (Sakano et al., arXiv:1205.3005)."}, "notes": ["The bands, and so the gap, were made self-consistent with spin–orbit coupling, with no atom moved.", "The remaining notes are on the crystal's structure and ground state.", "The gap of a halide in r²SCAN is typically 25 to 35% too narrow, by our tests."], "values": {"r²SCAN_gap_without_the_coupling_eV": 8.57, "r²SCAN_gap_with_the_coupling_eV": 8.57, "valence_top_at": "Γ", "conduction_bottom_at": "Γ", "valence_spin_splitting_meV": 0, "valence_spin_splitting_coefficient_α_eV_Å": "under 0.05", "conduction_spin_splitting_meV": 0, "conduction_spin_splitting_coefficient_α_eV_Å": "under 0.05"}, "structure": {"cell": {"a": 17.777, "b": 5.07, "c": 5.194}, "sites": [["Li", "4a", 0, 0.2484, 0], ["Li", "8b", 0.2031, 0.2738, 0.0788], ["Mg", "8b", 0.1048, 0.2476, 0.5297], ["F", "4a", 0, 0.1173, 0.6036], ["F", "8b", 0.0758, 0.4194, 0.2037], ["F", "8b", 0.1349, 0.0806, 0.8527], ["F", "8b", 0.2074, 0.3757, 0.453]], "relaxed_in": "r²SCAN", "starting_structure": "a calculated one from the Alexandria database"}, "ground_state": {"method": "r²SCAN", "program": "dft", "energy_above_hull_meV_per_atom": 35, "magnetic_order": "none"}, "notes_on_the_results": {"notes": ["Without the coupling, neither edge is a threefold level that lies clear of the other bands, so no split-off energy is given.", "Spins at the valence edge: the band's two branches lie within 1 meV of each other. Near Γ they have no splitting that is linear in k, or one with a coefficient under 0.05 eV Å. The fit gives about 0.005, which is too small to be resolved here.", "Spins at the conduction edge: the band's two branches lie within 1 meV of each other. Near Γ they have no splitting that is linear in k, or one with a coefficient under 0.05 eV Å."]}, "run_times": {"this_property": ["r²SCAN+SOC single point with band energies (24 atoms, 48 k-points, with a search for the band edges over many further k-points): 59 s on 16 vCPUs (Intel Xeon)."]}}